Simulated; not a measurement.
{"formula": "MgAgSb", "space_group": "I-4c2", "property": "orbital make-up of the electronic states", "method": {"name": "r²SCAN, with Löwdin's projections of the states", "program": "our DFT code", "known_error": "In our tests on 61 crystals, our DFT code and VASP agreed within 0.05 eV on a centre and 1 point on a share nine times in ten, but another choice of orbitals often changes a share by 10 to 60% of itself, and typically moves a centre by 0.1 eV, or by 0.3 for an early metal's d and 0.7 for a metal's p."}, "notes": ["Our DFT code projects the states on free atoms' orbitals, made orthogonal by Löwdin's method, and our own script averages over energy, so counts and shares are approximate.", "A shell's centre is the mean energy of the middle 80% of its filled states, over all its element's atoms, and its marks are the means around their 10% and 90% points. Its count includes its share of the bonds, so a formally empty shell has one too.", "Energies are from the valence-band top, and states are counted down to −12 eV, or −17 for Sb 5s and Sb 5p. A shell may have gaps between its marks, so its centre is a mean and needn't be a level. Weight in a distant band can pull a mark far out, and the centre too.", "The shares of the highest filled and the lowest empty state are means over any states that are degenerate with them. Those within 0.3 eV can differ, since a flatter band nearby can outweigh that state.", "These states are calculated without spin–orbit coupling, which would split Sb 5p."], "caution": "Some of these results are doubtful; see the notes after them.", "values": {"filled_shells": {"Ag 4d": {"electrons_per_atom": 9.9, "centre_eV": -5.47, "lower_mark_eV": -6.2, "upper_mark_eV": -4.3}, "Sb 5s": {"electrons_per_atom": 1.8, "centre_eV": -9.64, "lower_mark_eV": -10.6, "upper_mark_eV": -4.6}, "Sb 5p": {"electrons_per_atom": 4.5, "centre_eV": -2.9, "lower_mark_eV": -5.9, "upper_mark_eV": -0.8}}, "shares_within_0.3_eV_of_the_valence_band_top_percent": {"Sb 5p": 77, "Ag 4d": 8, "Sb 5s": 2, "the rest": 13}, "shares_within_0.3_eV_of_the_conduction_band_bottom_percent": {"Sb 5s": 20, "Sb 5p": 11, "Ag 4d": 6, "the rest": 63}, "shares_of_the_highest_filled_state_percent": {"Sb 5p": 81, "Ag 4d": 8, "Sb 5s": 1, "the rest": 9}, "shares_of_the_lowest_empty_state_percent": {"Sb 5s": 26, "Sb 5p": 10, "Ag 4d": 6, "the rest": 58}}, "structure": {"cell": {"a": 9.221, "c": 12.653}, "sites": [["Mg", "16i", 0.0276, 0.2809, 0.1133], ["Ag", "4a", 0, 0, 0.25], ["Ag", "4b", 0, 0, 0], ["Ag", "8e", 0.2801, 0.2801, 0.25], ["Sb", "16i", 0.0267, 0.2661, 0.3832]], "relaxed_in": "r²SCAN", "starting_structure": "a measured one from the Crystallography Open Database"}, "ground_state": {"method": "r²SCAN", "program": "our DFT code", "energy_above_hull_meV_per_atom": 23, "magnetic_order": "none"}, "notes_on_the_results": {"notes": ["The rest of the states lies in shells that aren't named, such as most elements' outer s, or in no orbital, as between the atoms. At the conduction-band bottom it is so large that the named shells are a poor description. Most metals' empty p shells aren't projected on, so their neighbours' counts and shares take in part of that weight.", "The remaining notes are on the crystal's structure and ground state.", "In r²SCAN, a gap as narrow as this crystal's is often half the real one, or less."]}, "run_times": {"this_property": ["Our DFT code, r²SCAN single point with density of states (24 atoms, 5×5×5 k-mesh, 9×9×9 k-mesh for the density of states): 2.2 min on 16 vCPUs (AMD EPYC)."]}}